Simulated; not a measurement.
{"formula": "FrRb2TaTe4", "space_group": "I-42m", "property": "refractive index and optical absorption", "method": {"name": "r²SCAN+rVV10 by independent particles, moved to HSE06's gap, without excitons, local fields, phonons or spin–orbit coupling", "program": "dft", "known_error": "In our tests on 54 crystals with direct gaps over 1.2 eV, it missed the refractive index measured below the gap by 3% on average, while Abbe numbers were about a quarter too high, and absorption near the edge was often only half the measured."}, "notes": ["If p, d or f levels of Te form a band edge, spin–orbit coupling mixes them, which can brighten a weak or forbidden transition, though not one that parity forbids, and can shrink the spread between polarisations.", "The onsets share the error of HSE06's gap. In our tests on 150 semiconductors to which it gave 1 to 4 eV, HSE06 missed the measured gap by 0.3 eV on average, and was up to about 1 eV too narrow in ionic ones.", "Coordinates of k are in the reciprocal axes of the conventional cell.", "The remaining notes are on the crystal's structure and ground state.", "Nearly all the compounds of Fr from which the hull is built are copies of like elements' compounds, so a missing competing phase is likelier than usual.", "The gap in r²SCAN+rVV10 is typically 20 to 30% too narrow, by our tests.", "With spin–orbit coupling a gap in r²SCAN+rVV10 is usually too narrow, so it needn't be nearer the real one than the gap without."], "caution": "Some of these results are doubtful; see the notes after them.", "structure": {"cell": {"a": 8.734, "c": 9.269}, "sites": [["Fr", "2a", 0, 0, 0], ["Rb", "4c", 0, 0.5, 0], ["Ta", "2b", 0, 0, 0.5], ["Te", "8i", 0.1736, 0.1736, 0.3368]], "relaxed_in": "r²SCAN+rVV10", "starting_structure": "a guess, made by putting other elements into another crystal's structure, with its cell estimated from like compounds, by learned potentials and a fit to DFT's volumes"}, "values": {"refractive_index_at_long_wavelengths": 2.29, "electronic_permittivity": 5.25, "refractive_index_at_589_nm": 2.74, "refractive_index_at_589_nm_by_polarisation": {"across c": 2.71, "along c": 2.81}, "birefringence_at_long_wavelengths": 0.019, "birefringence_at_589_nm": 0.096, "abbe_number": null, "onset_of_direct_absorption_at_1_per_μm_eV": 2.07, "onset_above_band_gap_eV": 0.05, "onset_of_direct_absorption_at_10_per_μm_eV": 2.51, "direct_absorption_at_589_nm_per_μm": 1.4, "efficiency_of_an_ideal_solar_cell_0.5_μm_thick_by_direct_absorption_percent": 20.8}, "ground_state": {"method": "r²SCAN+rVV10", "program": "dft", "energy_above_hull_meV_per_atom": 28, "magnetic_order": "none"}, "notes_on_the_results": {"notes": ["Every transition is moved up by 0.43 eV, which makes the least direct gap 2.02 eV, as in HSE06. That is also its band gap.", "The transition across r²SCAN+rVV10's least direct gap, at the zone-boundary point k = (0, 0, 1), is weak: its Kane energy 2|p|²/m is 0.82 eV, as a mean over polarisations (0.00 across c and 2.4 along c). The first transition at that point whose mean Kane energy is 1 eV or more lies 0.14 eV higher.", "Some polarisation reaches 1 per μm at 2.02 eV, and at 2.16 eV all of them do, a spread of 0.14 eV. By axis, it is first reached at 2.16 eV across c and 2.02 eV along c.", "Up to 9 eV, the mean ε₂, smoothed by 0.1 eV, has 5 peaks, of which the lowest in energy and the most prominent are 4.8 at 3.0 eV, 7.8 at 3.6 eV, 5.4 at 4.3 eV and 8.8 at 6.2 eV.", "Light of 589 nm lies above the direct gap, so the index there is the real part of a complex one, which we haven't tested and which can change fast with the wavelength. The mean index rises by 0.2810 from 656 to 486 nm, for an Abbe number of 6.2, which doesn't count, since the crystal absorbs at or near those wavelengths.", "Sunlight (AM1.5G) offers 14.2 mA/cm² above the band gap of 2.02 eV, of which a film 500 nm thick on a mirror, with no reflection at its front, absorbs 13.2. With only the radiative loss of a perfect absorber with that gap, a film's efficiency would be 20.8%.", "Spin–orbit coupling, which is left out, narrows the least direct gap by 0.13 eV, and may move the onsets by as much."]}, "run_times": {"this_property": ["HSE06 single point with band energies (8 atoms, 3×3×3 k-mesh, bands at 4 k-points): 41 s on 16 vCPUs (Intel Xeon).", "r²SCAN+rVV10 single point with independent-particle optics, 2 runs (8 atoms, 75 k-points): 25 s (1 k-point for the optics, 24 empty bands) and 2.9 min (64 empty bands, k·p interpolation between the k-points) on 4 vCPUs (AMD EPYC).", "Together these used 24 vCPU-minutes."]}}